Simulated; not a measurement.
{"property": "migration barrier of a dopant or an impurity", "host": "Nb", "host_structure": "bcc", "guest": "Ga", "defect": "Ga on a site of Nb, paired with a vacancy of Nb", "definition": "The highest point of the lowest path that was found on which the guest can travel without end in at least one direction, counted from the defect's lowest form (a form is a relaxed local minimum). As for diffusion in equilibrium, the path needn't pass through that form, though a guest that starts there has to get out of it first. Only paths on which the vacancy stays within 4.7 Å of the guest's site count, so the path has any way that the vacancy needs round the guest as well as their exchange. It leaves out the energy to form the vacancy.", "method": "Plane-wave PAW DFT in our DFT code, on the host's r²SCAN lattice, with the supercell fixed and all atoms free. Forms were relaxed from many starts and joined by climbing-image elastic bands, in r²SCAN at 420 eV, in 128 sites with 2×2×2 k-points. In all it took 8 relaxations and 10 bands in r²SCAN. r²SCAN's barrier is from single points on the deciding structures, at 520 eV with 4×4×4 k-points. It has no spin polarisation. There is no zero-point, thermal, spin–orbit or added dispersion term.", "known_errors": "r²SCAN missed 10 measured activation energies of solutes in Cu and Al by 0.23 eV on average (at worst 0.56 too low). No other host was checked. The search can miss a lower form or path. A second one, with other random starts and twice the effort, moved 3 of 97 barriers by over 0.1 eV. VASP, on the same structures, came within 0.02 eV of 18 r²SCAN barriers of closed-shell defects in hosts with a gap, on average, and 0.11 at worst.", "migration_barrier_eV": {"r2SCAN": 0.77}, "r2SCAN_barrier_is_for_travel": "in all three dimensions", "highest_hop_in_which_the_guest_moves": {"top_over_the_lowest_form_eV": {"r2SCAN": 0.77}, "top_over_its_own_lower_end_in_r2SCAN_as_relaxed_eV": 0.63}, "diffusion_by_thermal_vacancies": {"about": "The activation energy is the formation energy, less the binding (positive if they attract), plus the migration barrier, all in r²SCAN.", "r2SCAN_vacancy_formation_eV": 2.82, "r2SCAN_binding_of_the_lowest_pair_eV": 0.39, "r2SCAN_activation_energy_eV": 3.2}, "directions": {"about": "These are r²SCAN's as relaxed, and those by extent count from form A. Directions and planes are in the conventional cell, and stand for their equivalents, which together may span more dimensions than one path does. All but the lowest had a lighter search, and so are upper bounds.", "r2SCAN_barriers_by_extent_of_travel_eV": {"in all three dimensions": 0.8}}, "path": {"about": "Structures and energies here are r²SCAN's as relaxed, before the final single points, and energies count from form A. A letter stands for all of a form's copies by symmetry, and a hop may be taken either way. Up to five of the lowest forms are listed, with those on the path. Other atoms than those named may lie well off their sites.", "forms": {"A": {"r2SCAN_energy_eV": 0.0, "is": "Ga on a site of Nb, with a site of Nb empty 3.3 Å from its own. Nearest to the guest are 8 Nb at 2.82 to 2.86 Å and 5 Nb at 3.12 to 3.24 Å."}, "B": {"r2SCAN_energy_eV": 0.17, "is": "Ga on a site of Nb, with a site of Nb empty 2.9 Å from its own. Nearest to the guest are 7 Nb at 2.85 to 2.92 Å and 6 Nb at 3.12 to 3.31 Å."}, "C": {"r2SCAN_energy_eV": 0.42, "is": "Ga on a site of Nb, with a site of Nb empty 4.7 Å from its own. Nearest to the guest are 8 Nb at 2.86 to 2.90 Å and 6 Nb at 3.22 to 3.33 Å."}}, "hops": [{"hop": 1, "between": ["B", "A"], "largest_moves": "Nb by 2.5 Å", "r2SCAN_energies_along_it_eV": [0.17, 0.25, 0.47, 0.62, 0.36, 0.04, 0.0]}, {"hop": 2, "between": ["B", "B"], "largest_moves": "Ga by 2.7 Å", "r2SCAN_energies_along_it_eV": [0.17, 0.27, 0.55, 0.8, 0.77, 0.55, 0.27, 0.17], "is_the_highest": true}], "a_sequence_of_hops_that_repeats": [1, 2, 1], "at_the_highest_saddle": "Nearest to the guest are 6 Nb at 2.79 Å and at least 6 Nb at 3.46 Å."}, "r2SCAN_as_relaxed_by_sites_in_the_supercell_eV": {"128": 0.8}, "structures": {"about": "The cells are the host's r²SCAN ones. The atoms are those within 4.5 Å of the guest, in Å from it, as r²SCAN relaxed them. The saddle needn't lie beside the lowest form.", "space_group": "Im-3m (229)", "conventional_cell_ang": [[3.303, 0.0, 0.0], [0.0, 3.303, 0.0], [0.0, 0.0, 3.303]], "supercell_ang": [[0.0, 13.213, 0.0], [13.213, 0.0, 0.0], [0.0, 0.0, -13.213]], "lowest_form": ["Ga 0.00 0.00 0.00", "Nb -1.52 1.68 -1.68", "Nb -1.53 -1.68 1.68", "Nb -1.52 1.68 1.68", "Nb -1.52 -1.68 -1.68", "Nb 1.86 -1.53 1.53", "Nb 1.86 1.53 -1.54", "Nb 1.86 1.53 1.53", "Nb 1.86 -1.54 -1.53", "Nb -3.12 0.00 0.00", "Nb 0.13 3.23 0.00", "Nb 0.13 0.00 3.23", "Nb 0.13 0.00 -3.23", "Nb 0.13 -3.23 0.00"], "highest_saddle": ["Ga 0.00 0.00 0.00", "Nb -2.54 0.81 -0.81", "Nb 2.54 -0.81 0.81", "Nb 0.81 0.81 2.54", "Nb 0.81 -2.54 -0.81", "Nb -0.81 -0.81 -2.54", "Nb -0.81 2.54 0.81", "Nb 0.81 -2.38 2.38", "Nb -2.38 -2.38 -0.81", "Nb -2.38 0.81 2.38", "Nb -0.81 2.38 -2.38", "Nb 2.38 2.38 0.81", "Nb 2.38 -0.81 -2.38", "Nb -2.35 -2.35 2.35", "Nb 2.35 2.35 -2.35", "Nb -0.78 -0.78 4.16", "Nb -0.78 -4.16 0.78", "Nb -4.16 -0.78 0.78", "Nb 0.78 4.16 -0.78", "Nb 4.16 0.78 -0.78", "Nb 0.78 0.78 -4.16"]}, "warnings_in_any_run_including_those_set_aside": {"cutoff_below_recommended": "The cutoff of 420 eV is below the recommended 500 eV."}, "run_times": ["a stretch of the search, which is many r²SCAN relaxations and elastic bands, in our DFT code, 2 runs (127 atoms): 1,133 to 6,554 s each on 32 vCPUs (AMD EPYC).", "r²SCAN single point, at the higher cutoff and on the finer mesh, in our DFT code, 4 runs (127 atoms): 482 to 505 s each on 16 vCPUs (AMD EPYC).", "r²SCAN relaxation and single point of a cell without the pair, in our DFT code, 3 runs (127 to 128 atoms): 572 to 763 s each on 16 vCPUs (AMD EPYC)."]}